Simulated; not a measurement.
{"what": "Modifying a surface, as before an etch: added HBr, on bare amorphous Al₂O₃", "coverage": "8 HBr molecules in the cell, which is 7.2 per nm²", "series": "The coverage changes, through 1, 3, 6, 8 and 11 in the cell.", "method": "Plane-wave PAW DFT in our DFT code, with a smooth cutoff centred on 570 eV, a Γ-centred 2×2 mesh, a dipole correction, and Gaussian smearing of 0.02 eV, extrapolated to zero. Slabs and gases were relaxed in r²SCAN+rVV10. RPBE, rev-vdW-DF2 and HSE06 are single points on the r²SCAN+rVV10 structures and lattice, and of those only rev-vdW-DF2 has dispersion. The cell keeps the untreated lattice, so a modified layer can be strained. Energies have no zero-point, thermal or spin–orbit terms, and none is a barrier. Each slab's energy had a search for lower electronic states, spin-polarised ones included (a lighter one in HSE06). Each gas is the lowest of a few shapes, in each functional's own lowest spin, which needn't be the measured ground state.", "starting_surface": "Al₃₆H₆O₅₇, over 110.9 Å². The slab was cut from a glass that the learned potential PET-MAD-S 1.6 quenched from the melt, and that r²SCAN+rVV10 relaxed to zero stress. Its lower part is held, and carries three split water molecules. That potential placed the water, and annealed the slab, and r²SCAN+rVV10 then chose among several forms. This is one patch of 1.1 nm² of one glass, whose sites differ from each other and from other patches'.", "search": "Basin hopping with short anneals, on the learned potentials PET-MAD-XS and PET-MAD-S (1.6), which have no spin, tried 10,753 structures, with the added atoms on the surface, in its bonds and beneath it. From the lowest, 200 more were tried on another learned potential. The lowest structures at a neighbouring coverage (after a further search) and with other added elements were also tried here, first on a learned potential. The structure shown was missed by this coverage's own search, and found by a further search from a neighbouring coverage's lowest. The surface's own atoms could move, but none was added or lost. A structure didn't count if a molecule had come off (but for a hydride that hydrogen bonds hold), if two like added atoms had bonded, if one lay among the held atoms, or if it stood over 6 Å above the starting top. DFT calculated 30 of them and relaxed 22, with PET-MAD-S choosing the optimiser's steps. The lowest in this cell needn't be the real surface's form, nor one that it can reach.", "known_errors": "This surface's values haven't been checked against measurements. On elemental metals, r²SCAN+rVV10 overbound 14 measured adatoms by a mean 12% of their bonds (0.41 eV), and RPBE erred by 5%. Against nine measured enthalpies of reactions among main-group gases, the bare electronic energies were off by a mean 2% (0.16 eV) in r²SCAN+rVV10, 8% in RPBE, 5% in rev-vdW-DF2 and 2% in HSE06. Against four of tungsten's fluorides, which also lack spin–orbit coupling, r²SCAN+rVV10 overbound by a mean 7% (0.9 eV). Removal energies haven't been checked against measurements, and aren't etch rates. They can jump by several eV between coverages, with how well the hole heals. Of about 1,600 whose remaining atoms another calculation also reached, a fifth were over 10% lower with the rest in its lowest known form. RPBE's removal energies can be far below the others'. In one test each on Si, TiN and HfO₂, relaxing the slabs in RPBE at its own volume raised them by 1, 5 and 19% (up to 0.65 eV), which closed under a fifth of that difference. A second search, twice as hard and from another seed, ended over 0.05 eV a cell above or below the first in 3 of 78 plain overlayers, and in 33 of 76 rebuilt layers. Those 33 differed by a median 3% of the mean reaction energy (0.04 eV), and four by over 10%. On the same structures and one k-point, VASP differed from our DFT code by a mean 0.7% in both 173 reaction energies (0.01 eV) and 100 removal energies (0.03 eV). Lower structures can still have been missed. A rebuilt layer's shift of levels depends on the structure that its search ended in, which all the methods share. In 76 such layers a second search moved it by a mean 22% (0.24 eV) in r²SCAN+rVV10, and by up to 2 eV, with a change of sign. It moved 78 plain overlayers' shifts by a mean 4%, and seven of those by 0.05 to 0.5 eV.", "lowest_structure_in_r²SCAN+rVV10": "Back bonds broken in the cell: 12. Added atoms that lie beneath a neighbour, other than H on N, O or a halogen: 0. Atoms other than H, N, O, S and halogens that lie over 1.2 Å from the starting places that they best match: 4 Al (up to 4.8 Å; 2 lifted by over 1.5 Å, and at most 3.4). Still whole: 0 of the 8 HBr. New bonds among the surface's own atoms: 12 Al–O.", "reaction_energies_eV (negative is downhill)": [{"reaction": "HBr(g) → HBr(surface, split or whole)", "mean_from_the_starting_surface": {"r²SCAN+rVV10": -1.43, "RPBE": -0.8, "rev-vdW-DF2": -1.26, "HSE06": -1.17}, "methods_on_its_sign": "they agree", "mean_from_6_to_8_in_the_cell": {"r²SCAN+rVV10": -1.0, "RPBE": -0.17, "rev-vdW-DF2": -0.84, "HSE06": -0.62}}], "taking_off_an_atom": {"about": "The energy to take one atom of the surface into the gas, alone or with ligands from within 5 Å. PET-MAD-S ranked up to 12 unlike atoms that have enough within that reach, mostly with only their own and the nearest others, and DFT relaxed what the easiest of those left behind. That had no further search, so each value is an upper bound on its reaction's energy in this cell. A lone atom was taken from a modified site. Bonds and moves are net changes, since a like atom can drop into the hole. Only these products were tried.", "from_this_surface": [{"leaves_as": "AlBr₃(g)", "its_unpaired_electrons_in_r²SCAN+rVV10": 0, "energy_eV": {"r²SCAN+rVV10": 2.68, "RPBE": 0.45, "rev-vdW-DF2": 2.24, "HSE06": 1.64}, "methods_on_the_sign": "they agree", "bonds_cut": {"Al–O": 2, "Al–Br": 2}, "net_bonds_gained_by_the_rest": {"Al–O": 1}, "its_ligands": "It had 2 of its 3 ligands, and took 1 from other atoms.", "atoms_tried": 7, "largest_move_of_the_rest_Å": 1.78}, {"leaves_as": "H₂O(g)", "its_unpaired_electrons_in_r²SCAN+rVV10": 0, "energy_eV": {"r²SCAN+rVV10": 2.2, "RPBE": 1.09, "rev-vdW-DF2": 1.92, "HSE06": 1.76}, "methods_on_the_sign": "they agree", "bonds_cut": {"Al–O": 2, "O–H": 1}, "net_bonds_gained_by_the_rest": {"Al–Br": -1}, "its_ligands": "It had 1 of its 2 ligands, and took 1 from other atoms.", "atoms_tried": 10, "largest_move_of_the_rest_Å": 1.08}]}, "the_modified_layer": {"about": "All in r²SCAN+rVV10, as means over each group. For the surface's own atoms, two numbers are the values before and after the modification. Bonds are judged by distance. A back bond joins two of the starting surface's atoms, other than H and terminal groups, and counts as broken once it's 25% longer or another atom has gone into it. ICOHP (more negative for a stronger covalent bond, and not a bond energy) and the bond order ICOBI come from our DFT code's own, still provisional projection, and compare only between bonds of the same elements. Bader's charges are left out where their basins are in doubt. Löwdin's depend on the projection, and show only trends.", "added_atoms": [{"atoms": "6 Br, bonded to 1 Al", "height_over_those_Å": 1.19, "Bader_charge_e": -0.78, "Löwdin_charge_e": -0.25, "Br–Al": {"length_Å": 2.294, "range_Å": [2.24, 2.41], "ICOHP_eV": -6.54, "ICOBI": 0.87}}, {"atoms": "2 Br, bonded to 2 Al", "height_over_those_Å": 1.58, "Bader_charge_e": -0.81, "Löwdin_charge_e": -0.18, "Br–Al": {"length_Å": 2.531, "range_Å": [2.36, 2.63], "ICOHP_eV": -3.85, "ICOBI": 0.49}}, {"atoms": "8 H, bonded to 1 O", "height_over_those_Å": 0.59, "Bader_charge_e": 0.62, "Löwdin_charge_e": 0.4, "H–O": {"length_Å": 0.975, "ICOHP_eV": -9.06, "ICOBI": 0.74}}], "lowest_and_highest_added_atom_over_the_starting_top_Å": [-3.32, 2.9], "mean_distance_to_the_nearest_like_added_atom_Å": {"H": 2.81, "Br": 3.58}, "the_surface's_atoms": [{"atoms": "5 Al, bonded to 1 Br of the added atoms", "rise_Å": 0.36, "Bader_charge_e": [2.58, 2.57], "change_of_Löwdin_charge_e": -0.16, "back_bonds_an_atom": {"before": 4.2, "kept": 3.8, "broken": 0.4, "new": {"O": 0.4}}, "kept_back_bonds": {"to": "O", "length_Å": [1.795, 1.848], "ICOHP_eV": [-5.91, -5.16], "ICOBI": [0.546, 0.463]}}, {"atoms": "1 lifted Al, bonded to 2 Br of the added atoms", "rise_Å": 2.16, "Bader_charge_e": [2.56, 2.49], "change_of_Löwdin_charge_e": -0.41, "back_bonds_an_atom": {"before": 4.0, "kept": 0.0, "broken": 4.0, "new": {"O": 2.0}}}, {"atoms": "1 lifted Al, bonded to 3 Br of the added atoms", "rise_Å": 3.43, "Bader_charge_e": [2.57, 2.44], "change_of_Löwdin_charge_e": -0.51, "back_bonds_an_atom": {"before": 4.0, "kept": 0.0, "broken": 4.0, "new": {"O": 1.0}}}, {"atoms": "7 O, bonded to 1 H of the added atoms", "rise_Å": -0.07, "Bader_charge_e": [-1.72, -1.52], "change_of_Löwdin_charge_e": 0.13, "back_bonds_an_atom": {"before": 2.7, "kept": 1.7, "broken": 1.0, "new": {"Al": 0.4}}, "kept_back_bonds": {"to": "Al", "length_Å": [1.788, 1.862], "ICOHP_eV": [-5.95, -5.18], "ICOBI": [0.548, 0.447]}}, {"atoms": "1 lifted O, bonded to 1 H of the added atoms", "rise_Å": 2.09, "Bader_charge_e": [-1.7, -1.54], "change_of_Löwdin_charge_e": 0.1, "back_bonds_an_atom": {"before": 2.0, "kept": 1.0, "broken": 1.0, "new": {"Al": 1.0}}, "kept_back_bonds": {"to": "Al", "length_Å": [1.726, 1.808], "ICOHP_eV": [-7.02, -5.28], "ICOBI": [0.684, 0.474]}}], "broken_back_bonds_in_the_cell": 12}, "levels_eV": {"about": "The edges are the highest filled and lowest empty levels on the mesh, from the vacuum over the top face. The whole slab's are often states of its untreated back, so the upper half's take only levels with a third or more of their weight above about the starting slab's middle, and can jump by 1 eV or more as a level crosses that share. They are a thin slab's, which may be surface states, and aren't the bulk's ionisation energy or electron affinity.", "edges": {"r²SCAN+rVV10": {"before": {"whole_slab": [-7.21, -2.87], "upper_half": [-7.21, -2.87]}, "after": {"whole_slab": [-7.4, -3.54], "upper_half": [-7.4, -2.67]}}, "HSE06": {"before": {"whole_slab": [-8.04, -2.64], "upper_half": [-8.04, -2.64]}, "after": {"whole_slab": [-7.91, -3.37], "upper_half": [-7.91, -2.59]}}}, "rise_of_the_vacuum_level_over_the_held_atoms'_potential": {"r²SCAN+rVV10": 0.88, "RPBE": 0.89, "rev-vdW-DF2": 0.77, "HSE06": 0.91}}, "other_structures": {"others_that_r²SCAN+rVV10_relaxed_to_within_0.01_to_0.2_eV_a_cell": 1, "some_with_other_sites_or_bonds (which needn't be the next lowest)": [{"r²SCAN+rVV10_energy_above_this_one_eV_a_cell": 0.6, "added_atoms": "8 H bonded to 1 O; 6 Br bonded to 1 Al; 1 Br bonded to 1 Al, with at least one of those over 0.6 Å above it; 1 Br bonded to 2 Al. Broken bonds of the surface's own: 17. New ones: 15."}, {"r²SCAN+rVV10_energy_above_this_one_eV_a_cell": 1.11, "added_atoms": "8 H bonded to 1 O; 6 Br bonded to 1 Al; 1 Br bonded to 1 Al, with at least one of those over 0.6 Å above it; 1 Br bonded to 2 Al. Broken bonds of the surface's own: 9. New ones: 6."}, {"r²SCAN+rVV10_energy_above_this_one_eV_a_cell": 1.73, "added_atoms": "8 H bonded to 1 O; 7 Br bonded to 1 Al; 1 Br bonded to 2 Al. Broken bonds of the surface's own: 5. New ones: 1."}]}, "structure": {"about": "Relaxed in r²SCAN+rVV10, in Cartesian Å, and without its 35 deepest atoms.", "cell": [[10.363, 0.0, 0.0], [-0.074, 10.699, 0.0], [0.0, 0.0, 30.0]], "added": ["Br 0.14 7.37 14.99", "Br 4.26 3.50 14.26", "Br 7.14 5.68 13.95", "Br 0.40 3.28 13.91", "H 1.45 5.99 13.78", "Br 7.59 9.38 13.73", "Br 3.95 8.34 13.49", "H 9.14 3.81 12.18", "Br 3.82 0.64 11.79", "Br 10.11 0.53 11.79", "H 6.13 9.51 11.66", "H 7.88 1.09 11.62", "H 0.63 5.27 11.55", "H 1.12 8.88 11.49", "H 0.98 3.19 10.78", "H 3.93 8.41 8.78"], "others": ["Al 8.71 7.40 13.57", "Al 2.44 3.93 13.04", "O 2.03 5.72 13.03", "Al 2.66 7.15 12.11", "O 9.04 6.79 11.95", "Al 7.66 5.72 11.42", "O 1.17 7.91 11.40", "O 8.66 4.13 11.40", "O 2.57 3.62 11.30", "O 7.04 1.46 11.30", "O 6.23 4.60 11.03", "O 3.56 6.23 10.89", "O 6.51 7.00 10.78", "O 6.18 9.64 10.70", "O 0.71 5.48 10.60", "Al 6.81 3.04 10.52", "Al 9.99 7.08 10.43", "Al 5.21 5.85 10.30", "Al 3.61 2.53 10.10", "Al 5.82 0.58 10.08", "O 0.38 2.98 10.03", "Al 2.49 5.01 10.03", "O 8.81 8.59 9.93", "Al 7.07 8.37 9.85", "O 5.36 2.28 9.82", "Al 0.68 1.22 9.68", "Al 9.45 4.16 9.65", "O 8.72 5.89 9.55", "O 1.07 10.18 9.45", "O 2.43 1.52 9.23", "O 3.74 4.04 9.20", "O 8.01 3.14 9.19", "Al 10.09 9.24 8.92", "O 0.35 7.55 8.78", "O 2.99 8.61 8.70", "O 4.54 10.60 8.66", "Al 2.71 10.51 8.64", "O 7.10 0.46 8.61", "O 5.26 5.91 8.59", "O 2.28 5.73 8.44", "O 9.83 1.24 8.27", "O 6.36 8.41 8.17", "Al 8.13 1.80 8.06", "Al 1.95 7.34 8.06", "O 10.01 4.55 7.88", "Al 8.88 5.93 7.70", "Al 5.94 10.13 7.68", "Al 4.01 4.95 7.60", "O 9.97 9.60 7.25", "Al 5.88 6.84 7.18", "O 7.27 5.50 7.12", "O 1.94 10.63 6.96", "Al 0.95 4.02 6.78", "Al 0.23 0.58 6.74", "O 4.10 6.63 6.67", "O 2.73 4.05 6.62", "O 7.60 2.53 6.50", "O 9.01 7.10 6.36", "O 1.59 7.61 6.33", "O 0.80 2.33 6.24", "O 5.13 4.17 6.17", "Al 10.31 8.27 6.16", "Al 6.88 4.15 6.11", "O 5.97 10.43 5.97"]}, "run_times": ["r²SCAN+rVV10 relaxation of the starting surface in our DFT code, with other functionals' single points (99 atoms): 1,185 s on 16 vCPUs (Intel Xeon).", "r²SCAN+rVV10 relaxations of a gas in our DFT code, with other functionals' single points, 3 runs (2 to 4 atoms): 55 to 800 s each on 8 vCPUs (AMD EPYC).", "relaxations with the treatment undone, on the learned potential PET-MAD-S (1.6): 37 s on 16 vCPUs (AMD EPYC 9755).", "HSE06 single points in our DFT code, from r²SCAN+rVV10's states (99 atoms): 407 s on 32 vCPUs (Intel Xeon).", "basin hopping on the learned potentials PET-MAD-XS and PET-MAD-S (1.6), 7 runs (115 atoms): 2,710 to 3,920 s each on 16 vCPUs (AMD EPYC, Intel Xeon).", "random changes to structures, with no calculation: 10 s on 4 vCPUs (AMD EPYC).", "relaxations with a learned potential, and not DFT, 8 runs (115 atoms): 2 to 29 s each on one shared H100.", "r²SCAN+rVV10 relaxations of a coverage's candidates in our DFT code, with other functionals' single points, 4 runs (115 atoms): 547 to 1,457 s each on 16 vCPUs (AMD EPYC, AMD EPYC 9755).", "r²SCAN+rVV10 relaxations of the surfaces that products leave behind, in our DFT code, with other functionals' single points (112 atoms): 1,788 s on 16 vCPUs (Intel Xeon Platinum 8375C).", "HSE06 single points in our DFT code, from r²SCAN+rVV10's states (115 atoms): 57 s on one H100."]}